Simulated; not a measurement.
{"formula": "Tl4Ta2S11", "space_group": "P-1", "property": "surface energy and band edges", "of": {"face": "(0 0 1)", "termination": "S, with Tl at 0.41 Å beneath it as cut"}, "method": {"name": "r²SCAN+rVV10 on a slab, with HSE06 for the band edges that are marked so", "program": "dft", "known_error": "In our tests on ten faces, ionisation energies were on average 0.4 eV off in HSE06 and 0.8 in r²SCAN, and up to 1.1 and 1.7 too low (MgO), and seven faces' affinities 0.3 and 0.4 eV off on average, and up to 0.9 and 1.2; the surface energy is untested."}, "notes": ["The slab is bare and stoichiometric. A learned potential (PET-OMat) chose its cut and starting positions, from which r²SCAN+rVV10 relaxed it, with its middle held. A reconstruction may have been missed.", "The remaining notes are on the crystal's structure and ground state.", "The gap in r²SCAN+rVV10 is typically 20 to 30% too narrow, by our tests."], "values": {"surface_energy_J_per_m2": 0.28, "ionisation_energy_eV": 5.16, "electron_affinity_eV": 3.58, "ionisation_energy_hse06_eV": 5.39, "electron_affinity_hse06_eV": 3.25, "gap_at_face_eV": 1.59, "tensile_surface_stress_averaged_over_directions_N_per_m": 0.3, "outer_atoms_move_out_from_slab_middle_A": {"S": 0.03}}, "structure": {"cell": {"a": 7.716, "b": 8.872, "c": 13.251, "alpha": 73.02, "beta": 88.76, "gamma": 85.9}, "sites": [["Tl", "2i", 0.0035, 0.278, 0.3834], ["Tl", "2i", 0.2494, 0.5902, 0.9169], ["Tl", "2i", 0.2819, 0.0278, 0.9316], ["Tl", "2i", 0.4347, 0.2391, 0.522], ["Ta", "2i", 0.1644, 0.8887, 0.3105], ["Ta", "2i", 0.3824, 0.631, 0.198], ["S", "2i", 0.0295, 0.3208, 0.616], ["S", "2i", 0.0966, 0.9337, 0.7484], ["S", "2i", 0.1028, 0.5589, 0.1532], ["S", "2i", 0.1081, 0.8003, 0.1318], ["S", "2i", 0.1322, 0.1381, 0.1693], ["S", "2i", 0.2296, 0.9593, 0.4571], ["S", "2i", 0.2307, 0.5989, 0.3903], ["S", "2i", 0.3826, 0.5156, 0.685], ["S", "2i", 0.4583, 0.3467, 0.257], ["S", "2i", 0.4666, 0.8675, 0.2465], ["S", "2i", 0.4813, 0.2994, 0.9636]], "relaxed_in": "r²SCAN+rVV10", "starting_structure": "a measured one from the Crystallography Open Database", "slab": {"atoms": 68, "thickness_A": 25.3, "surface_cell": {"a": 7.72, "b": 8.87, "gamma": 85.9}}}, "ground_state": {"method": "r²SCAN+rVV10", "program": "dft", "energy_above_hull_meV_per_atom": 0, "magnetic_order": "none"}, "notes_on_the_results": {"notes": ["The cut breaks 11.7 Tl–S (3.02 to 3.27 Å) bonds per nm², besides 1.5 Tl–Tl (3.79 Å) contacts, for the two new faces together.", "The values leave out spin–orbit coupling, which takes the crystal's gap from 1.59 to 1.54 eV, and can move both band edges.", "Another cut of this face gives 0.27 J/m²."]}, "run_times": {"this_property": ["The learned potential PET-OMat, first guess at the structure, which DFT may not use (34 atoms): 12 s on 4 vCPUs (AMD EPYC).", "The learned potential PET-OMat, screening and relaxations of candidate slabs, 3 runs (at most 128 atoms): from 2.1 min (1 face) to 14 min (15 faces) on 16 vCPUs, summing to 18 min.", "r²SCAN+rVV10 relaxation in a fixed cell, 8 runs (cell with vacuum): from 35 s (34 atoms, 6 k-points, 9 steps) to 2.1 min (102 atoms, 4 k-points, 8 steps) on 16 vCPUs, summing to 9.4 min.", "r²SCAN+rVV10 single point, 15 runs: from 7 s (34 atoms, 18 k-points) to 67 s (102 atoms, 6 k-points, cell with vacuum) on 16 vCPUs, summing to 7.7 min.", "r²SCAN+rVV10 single point with band energies, 6 runs: from 12 s (34 atoms, 12 k-points, bands at 1 k-point) to 3.7 min (102 atoms, 4 k-points, bands at 14 k-points, cell with vacuum) on 16 vCPUs (Intel Xeon), summing to 10 min.", "HSE06 single point with band energies (34 atoms, 8 k-points, bands at 5 k-points): 50 s on 32 vCPUs (Intel Xeon).", "HSE06 single point, 4 runs (cell with vacuum): from 75 s to 1.8 min (both of those: 34 atoms, 4 k-points) on 16 vCPUs (Intel Xeon), summing to 6.2 min.", "Together these used 14 vCPU-hours.", "These runs were for 4 cuts of its faces together."]}}